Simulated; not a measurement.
{"formula": "NbNiRhZn", "space_group": "I-4m2", "property": "relaxed structure and formation energy", "method": {"name": "r²SCAN", "program": "dft", "known_error": "On alloys and other crystals with few anions or none in our tests, it missed measured formation enthalpies by 0.05 eV per atom and volumes by 1.5% on average. Its competing phases and elements may have used any of our builds. Put on one zero, their energies agreed within 0.13 meV per atom in nine of ten, but about one magnetic run in fifty ended in another state."}, "notes": ["A learned potential took the relaxation's first steps, and DFT finished it. No distortion of lower symmetry was looked for, except any that an order of spins or orbitals brings, so the crystal may be unstable against one.", "The hull is built from a list of measured and predicted phases of these elements, in the same method. Most of those were relaxed by a learned potential and then loosely by DFT, which in a few left the potential's cell as it was.", "In our tests the cohesive energies of 22 transition metals missed by 0.4 eV per atom on average, and a compound carries its elements' errors in proportion.", "The states at the Fermi level are averaged over about 0.1 eV.", "The formation energy is relative to bcc Nb, ferromagnetic fcc Ni, fcc Rh and hcp Zn.", "Our list of phases has no other structure of this formula, so none was compared."], "structure": {"cell": {"a": 3.884, "c": 7.281}, "sites": [["Nb", "2a", 0, 0, 0], ["Ni", "2c", 0, 0.5, 0.25], ["Rh", "2d", 0, 0.5, 0.75], ["Zn", "2b", 0, 0, 0.5]], "relaxed_in": "r²SCAN", "before_relaxation": {"source": "a calculated one from the Alexandria database", "space_group": "I-4m2", "cell": {"a": 3.918, "c": 7.4}, "sites": [["Nb", "2a", 0, 0, 0], ["Ni", "2c", 0, 0.5, 0.25], ["Rh", "2d", 0, 0.5, 0.75], ["Zn", "2b", 0, 0, 0.5]]}}, "values": {"formation_energy_eV_per_atom": -0.4, "energy_above_hull_meV_per_atom": 30, "cohesive_energy_eV_per_atom": 4.9, "band_gap_eV": 0.0, "states_at_fermi_level_per_eV_per_atom": 0.33, "unenhanced_sommerfeld_coefficient_mJ_per_K2_per_mol_of_atoms": 0.79, "density_g_per_cm3": 9.67, "volume_Å3_per_atom": 13.73, "magnetic_order": "none", "dimensions_of_bonding": 3, "is_polar": false, "nearest_neighbours_Å": {"Nb–Ni": 2.66, "Nb–Rh": 2.66, "Ni–Zn": 2.66}, "neighbours": {"Nb": "4 Ni at 2.66 Å, 4 Rh at 2.66 Å and 4 Zn at 2.75 Å [cuboctahedron]", "Ni": "4 Nb at 2.66 Å, 4 Zn at 2.66 Å and 4 Rh at 2.75 Å [cuboctahedron]", "Rh": "4 Nb at 2.66 Å, 4 Zn at 2.66 Å and 4 Ni at 2.75 Å [cuboctahedron]", "Zn": "4 Ni at 2.66 Å, 4 Rh at 2.66 Å and 4 Nb at 2.75 Å [cuboctahedron]"}, "shortest_distances_of_other_pairs_Å": {"Nb–Nb": 3.88, "Ni–Ni": 3.88, "Rh–Rh": 3.88, "Zn–Zn": 3.88}, "lowest_mixture_of_other_formulas": [{"formula": "NbRh2Zn", "space_group": "I4/mmm", "share_of_atoms": 0.389, "formation_energy_eV_per_atom": -0.595, "structure_is_from": "OQMD"}, {"formula": "NbNi3", "space_group": "Pmmn", "share_of_atoms": 0.333, "formation_energy_eV_per_atom": -0.281, "structure_is_from": "the Materials Project"}, {"formula": "NbZn2", "space_group": "P6_3/mmc", "share_of_atoms": 0.167, "formation_energy_eV_per_atom": -0.232, "structure_is_from": "the Materials Project"}, {"formula": "NbRh4Zn3", "space_group": "P4/mmm", "share_of_atoms": 0.111, "formation_energy_eV_per_atom": -0.595, "structure_is_from": "Alexandria"}], "energy_above_that_mixture_meV_per_atom": 30}, "notes_on_the_results": {"notes": ["No lower state came from starting with parallel or opposed spins."]}, "run_times": {"relaxation_and_ground_state": ["The learned potential PET-OMat, first guess at the structure, which DFT may not use (4 atoms): 10 s on 4 vCPUs (AMD EPYC).", "r²SCAN single point, 8 runs: from 6 s (4 atoms, 600 k-points, light settings) to 32 s (8 atoms, 300 k-points, spin-polarised, light settings) on 4 vCPUs (AMD EPYC), summing to 2.0 min.", "r²SCAN relaxation (4 atoms, 800 k-points, 5 steps): 14 s on 4 vCPUs (AMD EPYC).", "r²SCAN relaxation (4 atoms, 3,888 k-points, 4 steps): 12 s on 16 vCPUs (AMD EPYC).", "r²SCAN single point with band energies (4 atoms, 800 k-points, bands at 336 k-points): 17 s on 4 vCPUs (AMD EPYC).", "Together these used 14 vCPU-minutes."]}}